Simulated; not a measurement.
{"conductor": "Ag (fcc)", "grain_boundary": "asymmetric 33.6° boundary (-2 -13 5)/(-3 -3 2) (Σ33)", "series": ["Asymmetric high-angle grain boundaries in Ag (fcc)", "The asymmetric 33.6° boundary (-2 -13 5)/(-3 -3 2) (Σ33) in cubic conductors"], "method_of_the_energies": "Plane-wave PAW DFT in our DFT code, at 0 K, without vibrations or spin–orbit coupling. The periodic cell has 202 atoms, and two boundaries about 15 Å apart, which an inversion makes alike. r²SCAN relaxed its atoms (to 0.015 eV/Å, on a coarser mesh, and without the program's test for saddles) and its third vector. The energies are single points on a mesh of 84 k-points in the whole zone, in 2 layers along the normal, with a Gaussian smearing of 0.15 eV extrapolated to none, and with the search for lower electronic states on. Those in PBEsol and RPBE are on r²SCAN's structures, scaled evenly to each method's own bulk volume. The plane waves fade out smoothly around 450 eV in r²SCAN, 450 eV in PBEsol and 450 eV in RPBE. The boundary's energy is the excess over the perfect crystal, on the same k-points in the plane, so that much of their error cancels.", "method_of_the_resistance": "Landauer transmission at zero bias between two semi-infinite perfect crystals, from plane-wave PAW DFT in our DFT code, in r²SCAN, PBEsol and LAK (the meta-GGA of Lebeda, Aschebrock and Kümmel), all on one structure. The junction's potential comes from a slab of 306 atoms, with about 15 Å or more of each crystal, k-points that span 38 Å or more, a Gaussian smearing of 0.1 eV and no search for lower electronic states. Each crystal's potential comes from a bulk run of its own. The plane waves fade out smoothly around 420 eV in r²SCAN, 330 eV in PBEsol and 570 eV in LAK. The conductance per area, G, is averaged over the electrons' energies at 300 K, with the atoms at rest, and is summed over 50 inequivalent k-points in r²SCAN, on a fixed mesh of 12×8. With G₁ and G₂ the perfect crystals' ballistic conductances, the specific resistance is 1/G − (1/G₁ + 1/G₂)/2, a formula that takes the arriving electrons' directions to be randomised. 1 fΩ m² is 10⁻¹⁵ Ω m². The junction is one boundary of the periodic cell, cut midway to the next on each side, and not relaxed again. The program's second, refined self-consistent run was left out.", "structure_found_by": "Learned potentials only proposed the structures. 2 independent searches, and one more from their best, made 2,889 trials on the learned NEP89 and PET-MAD-XS, many with annealing, that varied the grains' slide and the boundary's number of atoms. The learned PET-MAD ranked the best. r²SCAN relaxed 5 candidates, and this is the lowest that ended soundly, as the relaxation's mesh ranked them. No larger repeat was tried, and the search kept the boundary to a layer about 10 Å thick.", "tests": "These tests began from our usual meshes, which have a single layer of k-points along the normal. We tested one randomly drawn high-angle boundary in each of nine conductors, in r²SCAN. Grains about 1.7 times as thick changed the energy by at most 3%. Outside MoSi2, they changed the resistance by 4% in Cu and by under 2% in the rest. In six, 18 Å of each crystal in place of 11, and a finer sum over k-points, each changed the resistance by under 1%. MoSi2's changed by 7% with a longer slab and by 2% with a finer sum. Searches twice as long, from other seeds, changed the energy by at most 1.9% for eight boundaries in elemental metals and eight in compounds, but two of their resistances by 5 and 9%. For one boundary each in CoAl, RhAl, IrAl, NiSi and NiSi2, 22 Å of each crystal in place of 15 changed the resistance by at most 0.4%, though a crystal's potential had strayed by up to 0.5 eV. On 15 ordered grain boundaries in 11 conductors, 25 Å of each crystal in the slab changed the resistance by at most 0.5%. As a second code, SIESTA with TBtrans repeated 21 of our smaller general boundaries and faults in PBEsol, on the same structures and by the same formula. Of those, 9 had guests, and all were drawn at random. Our DFT code's whole resistance differed from SIESTA's by a median 0.9%, and by at most 19%.", "lab_check": "This method missed its lab check. As a share of what measured polycrystals show for each boundary crossed, which is itself uncertain by up to twofold, the median resistance of three to five clean general boundaries was about 110% in Al, 30% in Cu and 30% in Ni. Against less certain measurements it was about 110% in Ag, 50% in Au and 90% in Mo. In Zn the search gave too few boundaries to compare. Earlier studies by this method missed too, as real boundaries in bulk metals resisted more than the calculated ones. These energies haven't been compared with measurements.", "geometry": {"chosen": "At random, from the boundaries with unlike planes on the two sides that fit a small periodic cell, are turned by over 15° and lie over 10° from a symmetric one, leaving out those near Σ3 to Σ11. It stands for a general boundary, but isn't a draw from a real film's.", "lower grain": {"plane": "(-2 -13 5)", "along_x": "[4 -1 -1]"}, "upper grain": {"plane": "(-3 -3 2)", "along_x": "[1 -1 0]"}, "disorientation_deg": 33.6, "that_smallest_equivalent_rotation's_axis_from_the_boundary's_normal_deg": 90, "sigma": 33, "largest_strain_of_either_grain_in_the_plane_percent": 0.0, "r²SCAN_lattice_constants_A": [4.105, 4.105, 4.105]}, "energy_J_m2": {"r²SCAN": 0.6, "PBEsol": 0.72, "RPBE": 0.48}, "second_code": {"about": "The energy in J/m², from r²SCAN single points without spin in both programs, on the same structures and the same coarser k-points. VASP's cutoff is 600 eV.", "our DFT code": 0.573, "VASP": 0.565, "difference_percent": -1.4}, "resistance": {"r²SCAN": {"specific_resistance_fOhm_m2": 0.189, "conductance_per_fOhm_m2": 0.7523, "perfect_crystal's_ballistic_conductance_per_fOhm_m2": {"lower grain": 0.882, "upper grain": 0.873}, "percent_of_channels_reflected": {"lower grain": 14.7, "upper grain": 13.8}, "percent_that_must_reflect_for_want_of_a_channel_at_the_same_wavevector_of_this_cell": {"lower grain": 2.0, "upper grain": 1.0}, "change_in_the_resistance_on_every_other_k_point_percent": 3.6}, "PBEsol": {"specific_resistance_fOhm_m2": 0.209, "conductance_per_fOhm_m2": 0.7384, "perfect_crystal's_ballistic_conductance_per_fOhm_m2": {"lower grain": 0.878, "upper grain": 0.869}, "percent_of_channels_reflected": {"lower grain": 15.9, "upper grain": 15.0}, "percent_that_must_reflect_for_want_of_a_channel_at_the_same_wavevector_of_this_cell": {"lower grain": 3.0, "upper grain": 2.0}, "change_in_the_resistance_on_every_other_k_point_percent": 2.4}, "LAK": {"specific_resistance_fOhm_m2": 0.177, "conductance_per_fOhm_m2": 0.7594, "perfect_crystal's_ballistic_conductance_per_fOhm_m2": {"lower grain": 0.88, "upper grain": 0.874}, "percent_of_channels_reflected": {"lower grain": 13.7, "upper grain": 13.1}, "percent_that_must_reflect_for_want_of_a_channel_at_the_same_wavevector_of_this_cell": {"lower grain": 2.0, "upper grain": 1.0}, "change_in_the_resistance_on_every_other_k_point_percent": 1.8}}, "its_range_across_methods_as_percent_of_their_mean": 16.9, "resistivity_that_one_such_boundary_across_a_line_every_10_nm_would_add_uOhm_cm": {"r²SCAN": 1.89, "PBEsol": 2.09, "LAK": 1.77}, "resistance_over_that_of_a_wall_that_scatters_every_electron_at_random": {"r²SCAN": 0.17, "PBEsol": 0.18, "LAK": 0.15}, "copper_by_the_same_methods": {"of": "the same boundary", "specific_resistance_fOhm_m2": {"r²SCAN": 0.208, "PBEsol": 0.207, "LAK": 0.214}, "this_one's_over_that": {"r²SCAN": 0.91, "PBEsol": 1.0, "LAK": 0.83}}, "the_boundary": {"about": "In r²SCAN, against the perfect crystal with as many atoms. An atom is disturbed if its dozen or so nearest neighbours lie, as a root mean square, over 0.29 Å from their places on either side.", "repeat's_area_A2": 118.6, "excess_volume_A3_per_A2": 0.36, "disturbed_atoms_per_nm2": 32.9, "thickness_of_their_layer_A": 7.3, "change_in_pairs_within_3.5_A_per_nm2": {"Ag–Ag": -16.0}, "shortest_distances_A": {"Ag–Ag": {"here": 2.62, "in_the_bulk": 2.9}}, "roomiest_hole's_distance_to_its_atoms_A": {"here": 2.27, "in_the_bulk": 2.05}}, "structure": {"repeat_in_the_plane_A": [[8.7081, 0.0, 0.0], [0.0, 13.6149, 0.0]], "lower_crystal": {"fills_the_heights_below_A": 0.0, "vectors_A": [[-8.7081, 0.0, 0.0], [0.0, -13.6149, 0.0], [3.3865, -3.7132, 0.1459]], "atoms_A": [["Ag", 7.015, 1.857, -0.073]]}, "atoms_between_A": [["Ag", 1.686, 11.742, 0.047], ["Ag", 5.072, 8.046, 0.199], ["Ag", 8.465, 4.339, 0.393], ["Ag", 3.142, 0.622, 0.545], ["Ag", 6.528, 10.515, 0.617], ["Ag", 1.213, 6.802, 0.796], ["Ag", 4.604, 3.115, 1.006], ["Ag", 7.979, 12.993, 1.064], ["Ag", 2.655, 9.274, 1.224], ["Ag", 6.049, 5.574, 1.421], ["Ag", 0.73, 1.865, 1.557], ["Ag", 4.106, 11.735, 1.61], ["Ag", 7.485, 8.044, 1.795], ["Ag", 2.186, 4.339, 2.017], ["Ag", 5.578, 0.623, 2.082], ["Ag", 0.239, 10.54, 2.23], ["Ag", 3.63, 6.788, 2.407], ["Ag", 7.038, 3.114, 2.614], ["Ag", 1.668, 12.99, 2.703], ["Ag", 5.067, 9.291, 2.805], ["Ag", 8.47, 5.571, 3.012], ["Ag", 3.146, 1.845, 3.184], ["Ag", 6.563, 11.76, 3.26], ["Ag", 1.172, 8.059, 3.375], ["Ag", 4.609, 4.354, 3.65], ["Ag", 7.999, 0.56, 3.692], ["Ag", 2.588, 10.547, 3.872], ["Ag", 6.07, 6.873, 4.056], ["Ag", 4.119, 12.938, 4.154], ["Ag", 0.762, 3.116, 4.184], ["Ag", 7.516, 9.295, 4.372], ["Ag", 2.15, 5.518, 4.707], ["Ag", 5.617, 1.863, 4.709], ["Ag", 3.483, 8.102, 4.889], ["Ag", 0.236, 11.722, 5.027], ["Ag", 7.026, 4.418, 5.302], ["Ag", 5.063, 10.554, 5.367], ["Ag", 1.676, 0.536, 5.424], ["Ag", 8.565, 6.867, 5.554], ["Ag", 3.199, 3.008, 5.795], ["Ag", 6.622, 12.854, 6.021], ["Ag", 4.517, 5.846, 6.131], ["Ag", 8.017, 1.855, 6.132], ["Ag", 1.157, 9.368, 6.259], ["Ag", 2.736, 11.638, 6.586], ["Ag", 4.201, 0.428, 6.598], ["Ag", 7.168, 9.796, 7.026], ["Ag", 2.052, 7.029, 7.326], ["Ag", 4.405, 8.727, 7.336], ["Ag", 6.694, 7.043, 7.465], ["Ag", 0.082, 4.73, 7.621], ["Ag", 0.094, 13.167, 7.837], ["Ag", 5.964, 4.417, 7.95], ["Ag", 2.937, 4.568, 8.028], ["Ag", 1.459, 2.147, 8.076], ["Ag", 4.376, 2.244, 8.536], ["Ag", 7.345, 2.115, 8.646], ["Ag", 5.876, 13.388, 8.78], ["Ag", 2.816, 13.381, 8.862], ["Ag", 1.458, 10.885, 9.01], ["Ag", 4.397, 10.981, 9.047], ["Ag", 0.048, 8.42, 9.13], ["Ag", 7.362, 11.097, 9.334], ["Ag", 2.919, 8.501, 9.638], ["Ag", 5.921, 8.591, 9.669], ["Ag", 4.456, 6.06, 9.917], ["Ag", 1.494, 6.035, 9.984], ["Ag", 7.331, 5.997, 10.011], ["Ag", 0.095, 3.584, 10.462], ["Ag", 2.942, 3.538, 10.595], ["Ag", 5.856, 3.525, 10.628], ["Ag", 1.439, 1.101, 10.895], ["Ag", 4.375, 1.008, 11.032], ["Ag", 7.282, 0.991, 11.099], ["Ag", 0.101, 12.242, 11.366], ["Ag", 2.936, 12.158, 11.368], ["Ag", 5.824, 12.174, 11.431], ["Ag", 1.457, 9.72, 11.711], ["Ag", 4.394, 9.722, 11.794], ["Ag", 7.33, 9.729, 11.83], ["Ag", 0.048, 7.269, 12.143], ["Ag", 2.961, 7.237, 12.196], ["Ag", 5.86, 7.236, 12.206], ["Ag", 1.49, 4.808, 12.678], ["Ag", 7.322, 4.792, 12.692], ["Ag", 4.406, 4.8, 12.7], ["Ag", 0.049, 2.325, 13.135], ["Ag", 2.943, 2.312, 13.161], ["Ag", 5.841, 2.299, 13.209], ["Ag", 1.504, 13.47, 13.549], ["Ag", 4.4, 13.432, 13.624], ["Ag", 7.305, 13.426, 13.64], ["Ag", 2.948, 10.963, 13.97], ["Ag", 0.061, 10.976, 13.973], ["Ag", 5.849, 10.946, 14.031], ["Ag", 1.499, 8.491, 14.351], ["Ag", 4.41, 8.475, 14.407], ["Ag", 7.308, 8.472, 14.41], ["Ag", 2.956, 6.019, 14.849], ["Ag", 0.05, 6.025, 14.851], ["Ag", 5.863, 6.009, 14.871]], "upper_crystal": {"fills_the_heights_above_A": 15.095, "vectors_A": [[-2.9027, 0.0, 0.0], [0.0, -13.6149, 0.0], [1.4514, -2.4754, 0.4376]], "atoms_A": [["Ag", 5.856, 6.02, 14.877]]}}, "run_times": ["r²SCAN relaxation of the bulk, in our DFT code (1 atoms): 7 s on 16 vCPUs (AMD EPYC).", "search for the boundary's low forms, on the learned potentials NEP89, PET-MAD-XS and PET-MAD, 3 runs: 1,859 to 1,948 s each on 32 vCPUs (AMD EPYC, Intel Xeon).", "r²SCAN relaxation of a form of the boundary, in our DFT code, 5 runs (202 to 211 atoms): 31 to 49 s each on one H100.", "r²SCAN single points of the grains' perfect crystals, in our DFT code, 2 runs (1 atoms): 12 to 16 s each on one H100.", "r²SCAN single point of the bicrystal, in our DFT code (202 atoms): 123 s on one H100.", "PBEsol relaxation of the bulk, in our DFT code (1 atoms): 7 s on one H200.", "PBEsol single point of the bicrystal, in our DFT code (202 atoms): 90 s on one H100.", "PBEsol single points of the grains' perfect crystals, in our DFT code (1 atoms): 13 s on one H100.", "RPBE relaxation of the bulk, in our DFT code (1 atoms): 9 s on one H200.", "RPBE single point of the bicrystal, in our DFT code (202 atoms): 79 s on one H100.", "RPBE single points of the grains' perfect crystals, in our DFT code (1 atoms): 26 s on one H100.", "r²SCAN transmission in our DFT code (306 atoms): 208 s on one H100.", "PBEsol transmission in our DFT code (306 atoms): 145 s on one H100.", "LAK transmission in our DFT code (306 atoms): 250 s on one H100."]}